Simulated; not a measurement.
{"formula": "Cs3La2PuSe6", "space_group": "C2/m", "property": "orbital make-up of the electronic states", "method": {"name": "r²SCAN+rVV10, with Löwdin's projections of the states", "program": "our DFT code", "known_error": "In our tests on 61 crystals, our DFT code and VASP agreed within 0.05 eV on a centre and 1 point on a share nine times in ten, but another choice of orbitals often changes a share by 10 to 60% of itself, and typically moves a centre by 0.1 eV, or by 0.3 for an early metal's d and 0.7 for a metal's p."}, "notes": ["Our DFT code projects the states on free atoms' orbitals, made orthogonal by Löwdin's method, and our own script averages over energy, so counts and shares are approximate.", "A shell's centre is the mean energy of the middle 80% of its filled states, over all its element's atoms, and its marks are the means around their 10% and 90% points. Its count includes its share of the bonds, so a formally empty shell has one too.", "Energies are from the valence-band top, and states are counted down to −12 eV, or −17 for Cs 5p, La 5d, Pu 6d and Se 4p. A shell may have gaps between its marks, so its centre is a mean and needn't be a level. Weight in a distant band can pull a mark far out, and the centre too.", "In reality the 5f states of Pu are much changed by spin–orbit coupling and by correlation, which are left out, so their figures are only a rough guide.", "The shares of the highest filled and the lowest empty state are means over any states that are degenerate with them. Those within 0.3 eV can differ, since a flatter band nearby can outweigh that state.", "The rest of the states lies in shells that aren't named, such as most elements' outer s, or in no orbital, as between the atoms. Most metals' empty p shells aren't projected on, so their neighbours' counts and shares take in part of that weight.", "The empty d shell of Cs isn't projected on, so the other atoms' shares take in part of that weight.", "The d shells of La and Pu are wide enough to take in part of the neighbours' states, so their weight in the filled states can be too high.", "The f shell of La is empty in the free atom, so its count is mixed in from other states, and its weight in the filled states depends much on the projection.", "These states are calculated without spin–orbit coupling, which would split Cs 5p and Se 4p.", "The remaining notes are on the crystal's structure and ground state.", "A partly filled 5f shell has several states in r²SCAN, and a calculation can end in one that is up to 0.1 eV per atom above the lowest, with another gap and another ranking of the magnetic orders.", "r²SCAN puts the filled 5f levels of plutonium too high and the empty ones too low, so the real gap may be much wider than r²SCAN's.", "With spin–orbit coupling a gap in r²SCAN+rVV10 is usually too narrow, so it needn't be nearer the real one than the gap without.", "r²SCAN+rVV10 can choose the wrong magnetic order, or give one to a crystal that really has none."], "caution": "The crystal's structure or ground state is in some doubt; see the notes after the results.", "structure": {"cell": {"a": 7.661, "b": 13.225, "c": 8.689, "beta": 107.09}, "sites": [["Cs", "2a", 0, 0, 0], ["Cs", "4g", 0, 0.3315, 0], ["La", "4h", 0, 0.1665, 0.5], ["Pu", "2d", 0, 0.5, 0.5], ["Se", "4i", 0.2372, 0, 0.6923], ["Se", "8j", 0.2272, 0.3368, 0.6912]], "relaxed_in": "r²SCAN+rVV10", "starting_structure": "a calculated one from the Alexandria database"}, "values": {"filled_shells": {"Cs 5p": {"electrons_per_atom": 6.0, "centre_eV": -8.91, "lower_mark_eV": -9.3, "upper_mark_eV": -8.7}, "La 5d": {"electrons_per_atom": 1.7, "centre_eV": null, "lower_mark_eV": null, "upper_mark_eV": -1.8}, "La 4f": {"electrons_per_atom": 0.2, "centre_eV": -1.6, "lower_mark_eV": -2.6, "upper_mark_eV": -1.0}, "Pu 6d": {"electrons_per_atom": 2.0, "centre_eV": null, "lower_mark_eV": null, "upper_mark_eV": -1.9}, "Pu 5f": {"electrons_per_atom": 5.3, "centre_eV": -0.58, "lower_mark_eV": -1.8, "upper_mark_eV": 0.0}, "Se 4p": {"electrons_per_atom": 4.8, "centre_eV": -2.09, "lower_mark_eV": -3.0, "upper_mark_eV": -1.3}}, "shares_within_0.3_eV_of_the_valence_band_top_percent": {"Pu 5f": 91, "Se 4p": 7, "La 5d": 1, "the rest": 1}, "shares_within_0.3_eV_of_the_conduction_band_bottom_percent": {"Pu 5f": 87, "Se 4p": 6, "La 5d": 3, "La 4f": 1, "the rest": 3}, "shares_of_the_highest_filled_state_percent": {"Pu 5f": 95, "Se 4p": 5, "the rest": 1}, "shares_of_the_lowest_empty_state_percent": {"Pu 5f": 89, "La 5d": 5, "Se 4p": 3, "the rest": 2}, "other_spins_edge_below_the_valence_band_top_eV": 1.07, "other_spins_edge_above_the_conduction_band_bottom_eV": 0.5, "top_and_bottom_have_opposite_spins": false}, "ground_state": {"method": "r²SCAN+rVV10", "program": "our DFT code", "energy_above_hull_meV_per_atom": 3, "magnetic_order": "ferromagnetic", "kind_of_order_is_decided_in_this_method": false}, "notes_on_the_results": {"notes": ["Part of La 5d lies far down, among the s bands, which pull its lower mark down to −11.1 eV, and can pull its centre too, which comes out at −3.14 eV, so neither is given as a value.", "Part of Pu 6d lies far down, among the s bands, which pull its lower mark down to −12.2 eV, and can pull its centre too, which comes out at −4.18 eV, so neither is given as a value.", "The highest energy at which Cs 5p holds most of the states is −8.63 eV, and the next band begins 5.05 eV above that.", "The remaining notes are on the crystal's structure and ground state.", "The ground state's moments on plutonium are the spins alone, without the orbital moments that spin–orbit coupling brings. The real moments on plutonium, and their order, may be quite different, or they may vanish.", "The magnetic order is undecided, since the lowest states are too close to rank with confidence."]}, "run_times": {"this_property": ["Our DFT code, r²SCAN+rVV10 single point with density of states (12 atoms, 100 k-points, 567-point k-mesh for the density of states, spin-polarised): 5.5 min on 16 vCPUs (Intel Xeon)."]}}